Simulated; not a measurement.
{"formula": "C24H16Cl2Cu2N2O2", "space_group": "P-1", "property": "electric field gradients and quadrupole couplings", "method": {"name": "r²SCAN+rVV10", "program": "dft", "known_error": "In our tests on 74 crystals, 83 quadrupole couplings of various elements lay typically 10% from the measured ones, and within 25% four times in five, though small ones can be far off."}, "notes": ["The gradients are for atoms at rest. Vzz is the tensor's principal value of largest size. A coupling is the size of eQVzz/h, for the isotope's tabulated quadrupole moment Q (Stone, IAEA, INDC(NDS)-0833, 2021). A site's number counts its element's sites in the structure's order.", "Our tests had no ²H, and no ¹⁴N in a molecule. Where water or a CH₃, NH₃ or NH₄ group turns, a measured coupling is an average, and can be far smaller.", "The remaining notes are on the crystal's structure and ground state.", "r²SCAN binds monovalent Cu in halides too weakly against divalent Cu and the metal, by 0.3 to 0.5 eV for each Cu atom in our tests against measurement. So it makes the real CuCl, CuBr and CuI unstable, and halides with less Cu too stable.", "r²SCAN+rVV10 puts Cu's and Ag's filled d levels too high, so such a compound's gap is typically 0.6 to 1.1 eV too narrow, and can close."], "caution": "Some of these results are doubtful; see the notes after them.", "structure": {"cell": {"a": 3.651, "b": 11.384, "c": 11.663, "alpha": 88.76, "beta": 80.56, "gamma": 86.59}, "sites": [["N", "2i", 0.044, 0.2911, 0.1251], ["H", "2i", 0.1104, 0.4172, 0.6368], ["H", "2i", 0.1476, 0.9464, 0.1917], ["H", "2i", 0.1794, 0.238, 0.7538], ["H", "2i", 0.1954, 0.9359, 0.5452], ["H", "2i", 0.2623, 0.573, 0.7688], ["H", "2i", 0.39, 0.4231, 0.4286], ["H", "2i", 0.4747, 0.7916, 0.0653], ["H", "2i", 0.4798, 0.9413, 0.3386], ["Cu", "2i", 0.1553, 0.3894, 0.9884], ["C", "2i", 0.1161, 0.1787, 0.147], ["C", "2i", 0.1613, 0.6639, 0.7739], ["C", "2i", 0.2073, 0.7512, 0.6922], ["C", "2i", 0.2662, 0.3406, 0.5965], ["C", "2i", 0.3055, 0.9701, 0.1084], ["C", "2i", 0.3026, 0.2385, 0.6627], ["C", "2i", 0.3131, 0.0887, 0.0727], ["C", "2i", 0.3482, 0.8587, 0.5055], ["C", "2i", 0.381, 0.7562, 0.5721], ["C", "2i", 0.4218, 0.3436, 0.48], ["C", "2i", 0.4894, 0.8829, 0.037], ["C", "2i", 0.5066, 0.861, 0.389], ["O", "2i", 0.0308, 0.8517, 0.7427], ["Cl", "2i", 0.2892, 0.5774, 0.1262]], "relaxed_in": "r²SCAN+rVV10", "starting_structure": "a measured one from the Crystallography Open Database"}, "values": {"sites": {"N": {"Vzz_1e21_V_per_m2": -5.28, "asymmetry": 0.33, "isotope": "14N", "quadrupole_coupling_size_MHz": 2.61, "highest_NQR_line_MHz": 2.18}, "H1": {"Vzz_1e21_V_per_m2": 2.89, "asymmetry": 0.05, "isotope": "2H", "quadrupole_coupling_size_MHz": 0.199, "highest_NQR_line_MHz": 0.152}, "H2": {"Vzz_1e21_V_per_m2": 2.87, "asymmetry": 0.06, "isotope": "2H", "quadrupole_coupling_size_MHz": 0.199, "highest_NQR_line_MHz": 0.152}, "H3": {"Vzz_1e21_V_per_m2": 2.87, "asymmetry": 0.05, "isotope": "2H", "quadrupole_coupling_size_MHz": 0.198, "highest_NQR_line_MHz": 0.151}, "H4": {"Vzz_1e21_V_per_m2": 2.89, "asymmetry": 0.07, "isotope": "2H", "quadrupole_coupling_size_MHz": 0.2, "highest_NQR_line_MHz": 0.153}, "H5": {"Vzz_1e21_V_per_m2": 2.9, "asymmetry": 0.1, "isotope": "2H", "quadrupole_coupling_size_MHz": 0.2, "highest_NQR_line_MHz": 0.155}, "H6": {"Vzz_1e21_V_per_m2": 2.86, "asymmetry": 0.07, "isotope": "2H", "quadrupole_coupling_size_MHz": 0.198, "highest_NQR_line_MHz": 0.152}, "H7": {"Vzz_1e21_V_per_m2": 2.75, "asymmetry": 0.07, "isotope": "2H", "quadrupole_coupling_size_MHz": 0.19, "highest_NQR_line_MHz": 0.146}, "H8": {"Vzz_1e21_V_per_m2": 2.87, "asymmetry": 0.05, "isotope": "2H", "quadrupole_coupling_size_MHz": 0.199, "highest_NQR_line_MHz": 0.152}, "Cu": {"Vzz_1e21_V_per_m2": 8.73, "asymmetry": 0.77, "Vzz_axis": "at 85° to its shortest bond (to N)", "isotope": "63Cu", "quadrupole_coupling_size_MHz": 46.4, "highest_NQR_line_MHz": 25.4}, "C1": {"Vzz_1e21_V_per_m2": -2.61, "asymmetry": 1.0}, "C2": {"Vzz_1e21_V_per_m2": -2.34, "asymmetry": 0.03}, "C3": {"Vzz_1e21_V_per_m2": -3.42, "asymmetry": 0.98}, "C4": {"Vzz_1e21_V_per_m2": 3.05, "asymmetry": 0.1}, "C5": {"Vzz_1e21_V_per_m2": 2.85, "asymmetry": 0.21}, "C6": {"Vzz_1e21_V_per_m2": 3.15, "asymmetry": 0.06}, "C7": {"Vzz_1e21_V_per_m2": 2.07, "asymmetry": 0.84}, "C8": {"Vzz_1e21_V_per_m2": 2.72, "asymmetry": 0.18}, "C9": {"Vzz_1e21_V_per_m2": 2.11, "asymmetry": 0.83}, "C10": {"Vzz_1e21_V_per_m2": 2.61, "asymmetry": 0.27}, "C11": {"Vzz_1e21_V_per_m2": 3.02, "asymmetry": 0.21}, "C12": {"Vzz_1e21_V_per_m2": 2.87, "asymmetry": 0.19}, "O": {"Vzz_1e21_V_per_m2": 13.7, "asymmetry": 0.15, "isotope": "17O", "quadrupole_coupling_size_MHz": 8.46, "highest_NQR_line_MHz": 2.53}, "Cl": {"Vzz_1e21_V_per_m2": 6.75, "asymmetry": 0.9, "isotope": "35Cl", "quadrupole_coupling_size_MHz": 13.3, "highest_NQR_line_MHz": 7.51}}}, "ground_state": {"method": "r²SCAN+rVV10", "program": "dft", "energy_above_hull_meV_per_atom": 236, "magnetic_order": "none"}, "notes_on_the_results": {"notes": ["By Löwdin's projections, Cu's d orbitals hold 9.80 electrons, and dxy + dx²−y² − (dxz + dyz)/2 − dz² is −0.05, with z along the axis of Vzz. These counts move charge from anions to cations, so they compare only between sites with like neighbours, and to about 0.03 electron. A positive imbalance makes Vzz more positive, but uneven p orbitals, which aren't counted, often outweigh it.", "Where the asymmetry is near 1, Vzz's sign and axis say little."]}, "run_times": {"this_property": ["r²SCAN+rVV10 single point with electric field gradients (48 atoms, 90 k-points): 28 s on 16 vCPUs (AMD EPYC).", "r²SCAN+rVV10 single point (48 atoms, 90 k-points): 38 s on 16 vCPUs (AMD EPYC).", "Together these used 18 vCPU-minutes."]}}